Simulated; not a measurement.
{"material": "amorphous Zn₀.₉Hf₀.₁O₀.₆₇N₀.₂₉ on GaN", "family": "amorphous insulators on GaN and silicon carbide", "design": {"channel": "GaN", "host": "Zn", "guest": "Hf", "share": 0.1, "nitrogen": 0.3}, "what": "one periodic stack of amorphous Zn₀.₉Hf₀.₁O₀.₆₇N₀.₂₉ and GaN(0001), with two interfaces", "formula": "Ga120Hf8Zn68H18N144O57", "method": "Quenched from the melt with the learned potential PET-MAD, and partly relaxed in r²SCAN with the channel's inner planes held. The barriers use this stack's line-up, HSE06 edges for the channel, and dielectric-dependent PBE0 edges for the vibrating glass. The channel is two mirrored halves, whose backs are capped with hydrogen and face each other across a gap.", "check_against_measurements": {"summary": "Barriers for holes were compared with 18 photoemission values from three groups, mostly of simple oxides on GaN. A change of insulator within one group's values was 0.63 eV off, against 1.03 eV for predicting no change, but among the metal oxides alone it was hardly better than predicting no change. Barriers for electrons failed the same check (1.6 eV off, no better than no change), and oxynitrides, the interface's own dipole and the other properties are unchecked.", "properties": {"barrier for holes": {"bar": "missed, with an error in a change of 0.63 eV, where 0.5 was allowed and predicting no change gives 1.03", "least_change_taken_as_resolved": "0.65 eV"}}, "failed": {"barrier for electrons": "an error in a change of 1.63 eV, against a bar of 0.50 and 1.60 for predicting no change"}}, "known_limit": "Against 12 measured cases on GaN and SiC, ten of this method's conduction edges were within about 0.8 eV, as often high as low. MgO's was about 3 eV too low, and that of an oxide of Al and Ti 1.5 eV too high. So a change in the barrier for electrons between insulators was no better than predicting none.", "caveats": ["By our own rule, a cell is partly crystallised if its cations' strongest Bragg peak is over half a perfect crystal's. Glassy ones have 0.15 to 0.4 of it, and some lie between.", "The hybrid's gaps of these glasses can miss those of real films by about 2 eV either way. Silica's is 9.9 eV against a measured 8.9 (Afanas'ev and Stesmans, 2000), and MgO's barriers on GaN are 2.3 eV for holes and 0.1 for electrons, against a measured 1.2 and 2.8 (Supardan and colleagues, 2019)."], "against_photoemission": "This very pair wasn't compared. In the check's ZnO on GaN, the barrier for holes is 0.71 eV below one group's measured value. Nitrogen moves the valence edge, and this design may miss by another amount.", "quench_ps": 14.7, "partly_crystallised": false, "strongest_bragg_peak_of_the_cations": 0.272, "barriers_ev": {"electrons": -1.211, "holes": 0.504}, "r2scan_gap_at_one_k_point_ev": 0.683, "largest_force_left_ev_angstrom": 0.019, "structure_from_learned_potential": {"lattice_angstrom": [[9.567, 5.524, 0.0], [-9.567, 5.524, 0.0], [0.0, 0.0, 51.292]], "sites_fractional": [["Ga", 0.0047, 0.4991, 0.5453], ["Ga", 0.1715, 0.8359, 0.5451], ["Ga", 0.0035, 0.0051, 0.5485], ["Ga", 0.1725, 0.334, 0.5475], ["Ga", 0.3366, 0.6716, 0.5464], ["Ga", 0.3383, 0.1669, 0.5503], ["Ga", 0.5007, 0.4973, 0.545], ["Ga", 0.6654, 0.832, 0.5456], ["Ga", 0.5043, 0.0003, 0.5462], ["Ga", 0.6721, 0.3374, 0.5481], ["Ga", 0.8371, 0.6664, 0.5446], ["Ga", 0.8348, 0.1658, 0.5462], ["N", 0.1694, 0.6679, 0.5339], ["N", 0.3381, 0.0029, 0.5347], ["N", 0.1724, 0.1683, 0.5354], ["N", 0.3348, 0.5028, 0.5347], ["N", 0.5005, 0.834, 0.5333], ["N", 0.5018, 0.3311, 0.5346], ["N", 0.6689, 0.6649, 0.5337], ["N", 0.8354, 0.9994, 0.5343], ["N", 0.6695, 0.1686, 0.5345], ["N", 0.8388, 0.5011, 0.5337], ["N", 0.0032, 0.8369, 0.5345], ["N", 0.0046, 0.3314, 0.5345], ["Ga", 0.1672, 0.6669, 0.4959], ["Ga", 0.3345, 0.0017, 0.4966], ["Ga", 0.1679, 0.1666, 0.4972], ["Ga", 0.333, 0.5002, 0.4963], ["Ga", 0.4999, 0.8336, 0.4958], ["Ga", 0.4998, 0.3318, 0.4968], ["Ga", 0.6667, 0.6665, 0.4958], ["Ga", 0.8342, 0.0001, 0.4964], ["Ga", 0.667, 0.1672, 0.4965], ["Ga", 0.8333, 0.4993, 0.496], ["Ga", 0.0005, 0.8346, 0.4963], ["Ga", 0.0008, 0.3326, 0.4963], ["N", 0.0, 0.5, 0.4839], ["N", 0.1667, 0.8333, 0.4839], ["N", 0.0, 0.0, 0.4839], ["N", 0.1667, 0.3333, 0.4839], ["N", 0.3333, 0.6667, 0.4839], ["N", 0.3333, 0.1667, 0.4839], ["N", 0.5, 0.5, 0.4839], ["N", 0.6667, 0.8333, 0.4839], ["N", 0.5, 0.0, 0.4839], ["N", 0.6667, 0.3333, 0.4839], ["N", 0.8333, 0.6667, 0.4839], ["N", 0.8333, 0.1667, 0.4839], ["Ga", 0.0, 0.5, 0.4457], ["Ga", 0.1667, 0.8333, 0.4457], ["Ga", 0.0, 0.0, 0.4457], ["Ga", 0.1667, 0.3333, 0.4457], ["Ga", 0.3333, 0.6667, 0.4457], ["Ga", 0.3333, 0.1667, 0.4457], ["Ga", 0.5, 0.5, 0.4457], ["Ga", 0.6667, 0.8333, 0.4457], ["Ga", 0.5, 0.0, 0.4457], ["Ga", 0.6667, 0.3333, 0.4457], ["Ga", 0.8333, 0.6667, 0.4457], ["Ga", 0.8333, 0.1667, 0.4457], ["N", 0.1667, 0.6667, 0.4333], ["N", 0.3333, 1.0, 0.4333], ["N", 0.1667, 0.1667, 0.4333], ["N", 0.3333, 0.5, 0.4333], ["N", 0.5, 0.8333, 0.4333], ["N", 0.5, 0.3333, 0.4333], ["N", 0.6667, 0.6667, 0.4333], ["N", 0.8333, 1.0, 0.4333], ["N", 0.6667, 0.1667, 0.4333], ["N", 0.8333, 0.5, 0.4333], ["N", 0.0, 0.8333, 0.4333], ["N", 1.0, 0.3333, 0.4333], ["Ga", 0.1667, 0.6667, 0.3951], ["Ga", 0.3333, 1.0, 0.3951], ["Ga", 0.1667, 0.1667, 0.3951], ["Ga", 0.3333, 0.5, 0.3951], ["Ga", 0.5, 0.8333, 0.3951], ["Ga", 0.5, 0.3333, 0.3951], ["Ga", 0.6667, 0.6667, 0.3951], ["Ga", 0.8333, 1.0, 0.3951], ["Ga", 0.6667, 0.1667, 0.3951], ["Ga", 0.8333, 0.5, 0.3951], ["Ga", 0.0, 0.8333, 0.3951], ["Ga", 1.0, 0.3333, 0.3951], ["N", 0.0, 0.5, 0.3826], ["N", 0.1667, 0.8333, 0.3826], ["N", 0.0, 0.0, 0.3826], ["N", 0.1667, 0.3333, 0.3826], ["N", 0.3333, 0.6667, 0.3826], ["N", 0.3333, 0.1667, 0.3826], ["N", 0.5, 0.5, 0.3826], ["N", 0.6667, 0.8333, 0.3826], ["N", 0.5, 0.0, 0.3826], ["N", 0.6667, 0.3333, 0.3826], ["N", 0.8333, 0.6667, 0.3826], ["N", 0.8333, 0.1667, 0.3826], ["Ga", 0.0, 0.5, 0.3445], ["Ga", 0.1667, 0.8333, 0.3445], ["Ga", 0.0, 0.0, 0.3445], ["Ga", 0.1667, 0.3333, 0.3445], ["Ga", 0.3333, 0.6667, 0.3445], ["Ga", 0.3333, 0.1667, 0.3445], ["Ga", 0.5, 0.5, 0.3445], ["Ga", 0.6667, 0.8333, 0.3445], ["Ga", 0.5, 0.0, 0.3445], ["Ga", 0.6667, 0.3333, 0.3445], ["Ga", 0.8333, 0.6667, 0.3445], ["Ga", 0.8333, 0.1667, 0.3445], ["N", 0.1667, 0.6667, 0.332], ["N", 0.3333, 1.0, 0.332], ["N", 0.1667, 0.1667, 0.332], ["N", 0.3333, 0.5, 0.332], ["N", 0.5, 0.8333, 0.332], ["N", 0.5, 0.3333, 0.332], ["N", 0.6667, 0.6667, 0.332], ["N", 0.8333, 1.0, 0.332], ["N", 0.6667, 0.1667, 0.332], ["N", 0.8333, 0.5, 0.332], ["N", 0.0, 0.8333, 0.332], ["N", 1.0, 0.3333, 0.332], ["H", 0.3333, 1.0, 0.3121], ["H", 0.1667, 0.1667, 0.3121], ["H", 0.3333, 0.5, 0.3121], ["H", 0.5, 0.8333, 0.3121], ["H", 0.6667, 0.6667, 0.3121], ["H", 0.6667, 0.1667, 0.3121], ["H", 0.8333, 0.5, 0.3121], ["H", 0.0, 0.8333, 0.3121], ["H", 1.0, 0.3333, 0.3121], ["Ga", 0.0041, 0.4995, 0.9974], ["Ga", 0.1661, 0.8368, 0.001], ["Ga", 0.9963, 1.0, 0.0016], ["Ga", 0.1654, 0.33, 0.0002], ["Ga", 0.3336, 0.6656, 0.0018], ["Ga", 0.3337, 0.1668, 0.0012], ["Ga", 0.5013, 0.4998, 0.9964], ["Ga", 0.6638, 0.8361, 0.9993], ["Ga", 0.4981, 0.0024, 1.0], ["Ga", 0.6664, 0.3369, 0.9984], ["Ga", 0.8352, 0.6689, 0.9999], ["Ga", 0.833, 0.1676, 0.0009], ["N", 0.1656, 0.6675, 0.0123], ["N", 0.3322, 0.0004, 0.0135], ["N", 0.1654, 0.1653, 0.0131], ["N", 0.3342, 0.4972, 0.012], ["N", 0.4993, 0.8351, 0.0128], ["N", 0.5004, 0.3363, 0.0121], ["N", 0.6659, 0.6681, 0.0111], ["N", 0.8294, 0.9994, 0.013], ["N", 0.6667, 0.1698, 0.0126], ["N", 0.8368, 0.502, 0.0117], ["N", 0.9987, 0.8342, 0.013], ["N", 0.0012, 0.3344, 0.0123], ["Ga", 0.1658, 0.6661, 0.0504], ["Ga", 0.3335, 0.0001, 0.051], ["Ga", 0.1668, 0.1668, 0.0509], ["Ga", 0.3343, 0.4991, 0.0502], ["Ga", 0.5004, 0.8341, 0.0507], ["Ga", 0.5009, 0.3347, 0.0501], ["Ga", 0.666, 0.6663, 0.0497], ["Ga", 0.8323, 0.9997, 0.0508], ["Ga", 0.6665, 0.1675, 0.0504], ["Ga", 0.834, 0.4998, 0.0498], ["Ga", 0.9996, 0.833, 0.0509], ["Ga", 0.0004, 0.3342, 0.0504], ["N", 0.0, 0.5, 0.0631], ["N", 0.1667, 0.8333, 0.0631], ["N", 0.0, 0.0, 0.0631], ["N", 0.1667, 0.3333, 0.0631], ["N", 0.3333, 0.6667, 0.0631], ["N", 0.3333, 0.1667, 0.0631], ["N", 0.5, 0.5, 0.0631], ["N", 0.6667, 0.8333, 0.0631], ["N", 0.5, 0.0, 0.0631], ["N", 0.6667, 0.3333, 0.0631], ["N", 0.8333, 0.6667, 0.0631], ["N", 0.8333, 0.1667, 0.0631], ["Ga", 0.0, 0.5, 0.1013], ["Ga", 0.1667, 0.8333, 0.1013], ["Ga", 0.0, 0.0, 0.1013], ["Ga", 0.1667, 0.3333, 0.1013], ["Ga", 0.3333, 0.6667, 0.1013], ["Ga", 0.3333, 0.1667, 0.1013], ["Ga", 0.5, 0.5, 0.1013], ["Ga", 0.6667, 0.8333, 0.1013], ["Ga", 0.5, 0.0, 0.1013], ["Ga", 0.6667, 0.3333, 0.1013], ["Ga", 0.8333, 0.6667, 0.1013], ["Ga", 0.8333, 0.1667, 0.1013], ["N", 0.1667, 0.6667, 0.1138], ["N", 0.3333, 1.0, 0.1138], ["N", 0.1667, 0.1667, 0.1138], ["N", 0.3333, 0.5, 0.1138], ["N", 0.5, 0.8333, 0.1138], ["N", 0.5, 0.3333, 0.1138], ["N", 0.6667, 0.6667, 0.1138], ["N", 0.8333, 1.0, 0.1138], ["N", 0.6667, 0.1667, 0.1138], ["N", 0.8333, 0.5, 0.1138], ["N", 0.0, 0.8333, 0.1138], ["N", 1.0, 0.3333, 0.1138], ["Ga", 0.1667, 0.6667, 0.1519], ["Ga", 0.3333, 1.0, 0.1519], ["Ga", 0.1667, 0.1667, 0.1519], ["Ga", 0.3333, 0.5, 0.1519], ["Ga", 0.5, 0.8333, 0.1519], ["Ga", 0.5, 0.3333, 0.1519], ["Ga", 0.6667, 0.6667, 0.1519], ["Ga", 0.8333, 1.0, 0.1519], ["Ga", 0.6667, 0.1667, 0.1519], ["Ga", 0.8333, 0.5, 0.1519], ["Ga", 0.0, 0.8333, 0.1519], ["Ga", 1.0, 0.3333, 0.1519], ["N", 0.0, 0.5, 0.1644], ["N", 0.1667, 0.8333, 0.1644], ["N", 0.0, 0.0, 0.1644], ["N", 0.1667, 0.3333, 0.1644], ["N", 0.3333, 0.6667, 0.1644], ["N", 0.3333, 0.1667, 0.1644], ["N", 0.5, 0.5, 0.1644], ["N", 0.6667, 0.8333, 0.1644], ["N", 0.5, 0.0, 0.1644], ["N", 0.6667, 0.3333, 0.1644], ["N", 0.8333, 0.6667, 0.1644], ["N", 0.8333, 0.1667, 0.1644], ["Ga", 0.0, 0.5, 0.2025], ["Ga", 0.1667, 0.8333, 0.2025], ["Ga", 0.0, 0.0, 0.2025], ["Ga", 0.1667, 0.3333, 0.2025], ["Ga", 0.3333, 0.6667, 0.2025], ["Ga", 0.3333, 0.1667, 0.2025], ["Ga", 0.5, 0.5, 0.2025], ["Ga", 0.6667, 0.8333, 0.2025], ["Ga", 0.5, 0.0, 0.2025], ["Ga", 0.6667, 0.3333, 0.2025], ["Ga", 0.8333, 0.6667, 0.2025], ["Ga", 0.8333, 0.1667, 0.2025], ["N", 0.1667, 0.6667, 0.215], ["N", 0.3333, 1.0, 0.215], ["N", 0.1667, 0.1667, 0.215], ["N", 0.3333, 0.5, 0.215], ["N", 0.5, 0.8333, 0.215], ["N", 0.5, 0.3333, 0.215], ["N", 0.6667, 0.6667, 0.215], ["N", 0.8333, 1.0, 0.215], ["N", 0.6667, 0.1667, 0.215], ["N", 0.8333, 0.5, 0.215], ["N", 0.0, 0.8333, 0.215], ["N", 1.0, 0.3333, 0.215], ["H", 0.3333, 1.0, 0.2349], ["H", 0.1667, 0.1667, 0.2349], ["H", 0.3333, 0.5, 0.2349], ["H", 0.5, 0.8333, 0.2349], ["H", 0.6667, 0.6667, 0.2349], ["H", 0.6667, 0.1667, 0.2349], ["H", 0.8333, 0.5, 0.2349], ["H", 0.0, 0.8333, 0.2349], ["H", 1.0, 0.3333, 0.2349], ["Zn", 0.4942, 0.2267, 0.6946], ["O", 0.2776, 0.2678, 0.8697], ["Zn", 0.9204, 0.1806, 0.8813], ["Zn", 0.4785, 0.8377, 0.95], ["O", 0.2192, 0.4702, 0.9179], ["O", 0.9344, 0.468, 0.6832], ["N", 0.1192, 0.8654, 0.6788], ["O", 0.6511, 0.2028, 0.701], ["Zn", 0.8028, 0.1413, 0.6442], ["O", 0.1746, 0.1703, 0.6423], ["O", 0.9391, 0.8137, 0.7266], ["O", 0.1107, 0.6779, 0.735], ["N", 0.2537, 0.6891, 0.6811], ["Zn", 0.5148, 0.3417, 0.5987], ["Zn", 0.4254, 0.9973, 0.7526], ["O", 0.1707, 0.8348, 0.5818], ["Hf", 0.6133, 0.6671, 0.8015], ["Zn", 0.7332, 0.9105, 0.8381], ["O", 0.8541, 0.0961, 0.7989], ["Hf", 0.2517, 0.6464, 0.8999], ["N", 0.0054, 0.6305, 0.6269], ["O", 0.7949, 0.3545, 0.8022], ["Zn", 0.3458, 0.5169, 0.5978], ["Zn", 0.9632, 0.4642, 0.6471], ["Zn", 0.5961, 0.4314, 0.7461], ["Zn", 0.1686, 0.8147, 0.7685], ["Zn", 0.3512, 0.3426, 0.837], ["O", 0.8242, 0.1945, 0.7417], ["Zn", 0.0495, 0.0204, 0.8498], ["O", 0.525, 0.4113, 0.6986], ["N", 0.6651, 0.7863, 0.7687], ["Zn", 0.4508, 0.8587, 0.7983], ["N", 0.8772, 0.0019, 0.8629], ["N", 0.5036, 0.5022, 0.9581], ["Zn", 0.9821, 0.5405, 0.7995], ["Zn", 0.8453, 0.9022, 0.8931], ["Zn", 0.9615, 0.8195, 0.8072], ["Zn", 0.8251, 0.9825, 0.5958], ["N", 0.647, 0.8197, 0.582], ["O", 0.7824, 0.7452, 0.822], ["Zn", 0.3288, 0.4914, 0.9505], ["N", 0.5906, 0.9111, 0.6761], ["Zn", 0.6727, 0.181, 0.5975], ["O", 0.8312, 0.1654, 0.9644], ["O", 0.1632, 0.8471, 0.9645], ["O", 0.3259, 0.929, 0.7903], ["O", 0.4359, 0.649, 0.6277], ["N", 0.6853, 0.3507, 0.5846], ["N", 0.0983, 0.0114, 0.8135], ["Zn", 0.1613, 0.6723, 0.599], ["O", 0.2763, 0.4168, 0.6716], ["Zn", 0.2745, 0.4033, 0.8895], ["O", 0.58, 0.0171, 0.7721], ["O", 0.8136, 0.8236, 0.9241], ["N", 0.7749, 0.7186, 0.6648], ["Zn", 0.4571, 0.7691, 0.6988], ["O", 0.6122, 0.4946, 0.7857], ["O", 0.3588, 0.5984, 0.8738], ["O", 0.8368, 0.1652, 0.5829], ["O", 0.498, 0.4991, 0.5818], ["Zn", 0.3556, 0.3329, 0.647], ["Zn", 0.177, 0.5519, 0.7498], ["Zn", 0.3939, 0.3791, 0.785], ["O", 0.9827, 0.7001, 0.7825], ["Zn", 0.2866, 0.054, 0.8093], ["Zn", 0.6219, 0.5283, 0.6682], ["Zn", 0.0382, 0.5018, 0.8557], ["N", 0.5423, 0.4127, 0.6371], ["N", 0.0805, 0.6281, 0.883], ["Zn", 0.1557, 0.1483, 0.9493], ["Zn", 0.1105, 0.5093, 0.6975], ["N", 0.0151, 0.5013, 0.9592], ["Zn", 0.1828, 0.7735, 0.6524], ["O", 0.0058, 0.0892, 0.7545], ["Hf", 0.7496, 0.0154, 0.7643], ["O", 0.3268, 0.1585, 0.9651], ["Zn", 0.4175, 0.6588, 0.8409], ["Zn", 0.6947, 0.8353, 0.6597], ["N", 0.3454, 0.1667, 0.5878], ["O", 0.3999, 0.0984, 0.6677], ["O", 0.3988, 0.362, 0.7482], ["Zn", 0.6707, 0.6771, 0.9484], ["Zn", 0.6638, 0.1717, 0.9551], ["Zn", 0.4946, 0.9933, 0.6561], ["O", 0.8939, 0.1439, 0.6784], ["Zn", 0.8683, 0.2448, 0.8199], ["Zn", 0.8546, 0.5041, 0.5977], ["O", 0.3346, 0.6821, 0.5834], ["Zn", 0.8342, 0.0086, 0.9454], ["O", 0.7369, 0.9412, 0.7261], ["Zn", 0.08, 0.2528, 0.6626], ["Zn", 0.9164, 0.6434, 0.7447], ["Zn", 0.6224, 0.3457, 0.8046], ["O", 0.1306, 0.5855, 0.8235], ["Zn", 0.6685, 0.6655, 0.5912], ["N", 0.491, 0.0084, 0.9632], ["O", 0.3349, 0.6786, 0.7727], ["Hf", 0.3312, 0.3958, 0.712], ["Zn", 0.1256, 0.8046, 0.8757], ["Zn", 0.0075, 0.8423, 0.592], ["Zn", 0.3439, 0.001, 0.6001], ["Zn", 0.7793, 0.8004, 0.7401], ["Zn", 0.4837, 0.6957, 0.7505], ["Hf", 0.3325, 0.0007, 0.9401], ["N", 0.6408, 0.1473, 0.6347], ["Zn", 0.9907, 0.8494, 0.9455], ["O", 0.4238, 0.9021, 0.7205], ["N", 0.0024, 0.0075, 0.5862], ["O", 0.5101, 0.9902, 0.5829], ["Zn", 0.8927, 0.6883, 0.6433], ["Zn", 0.7956, 0.3922, 0.7083], ["Zn", 0.8372, 0.3505, 0.7629], ["O", 0.1612, 0.3158, 0.9634], ["Zn", 0.0255, 0.261, 0.7403], ["Zn", 0.1733, 0.6818, 0.9512], ["Zn", 0.1221, 0.0454, 0.7317], ["O", 0.9845, 0.0004, 0.9657], ["Zn", 0.1748, 0.1551, 0.6019], ["O", 0.0182, 0.4959, 0.5815], ["O", 0.7145, 0.9433, 0.6278], ["O", 0.4275, 0.2487, 0.8124], ["Zn", 0.2047, 0.0627, 0.6709], ["N", 0.7741, 0.4541, 0.7413], ["O", 0.2169, 0.1805, 0.7036], ["N", 0.6687, 0.3421, 0.9609], ["O", 0.0411, 0.427, 0.7763], ["O", 0.6552, 0.8431, 0.9623], ["N", 0.321, 0.8147, 0.9227], ["O", 0.3332, 0.6603, 0.9657], ["O", 0.1834, 0.9791, 0.8659], ["O", 0.2402, 0.9664, 0.7396], ["O", 0.8396, 0.6678, 0.5823], ["Zn", 0.9288, 0.7963, 0.6893], ["N", 0.3809, 0.4934, 0.8133], ["Hf", 0.5164, 0.8401, 0.6077], ["O", 0.9381, 0.3046, 0.8535], ["O", 0.4299, 0.1737, 0.9169], ["Zn", 0.5779, 0.2668, 0.643], ["Hf", 0.2252, 0.8238, 0.7083], ["Zn", 0.8437, 0.4988, 0.9537], ["O", 0.8437, 0.6751, 0.963], ["Zn", 0.4993, 0.3278, 0.9467], ["O", 0.9384, 0.173, 0.9175], ["O", 0.3465, 0.8687, 0.6269], ["Zn", 0.0011, 0.3272, 0.9445], ["Zn", 0.007, 0.325, 0.5971], ["O", 0.1481, 0.0051, 0.9237], ["Zn", 0.3293, 0.606, 0.6582], ["Zn", 0.2278, 0.5238, 0.8008], ["Hf", 0.7247, 0.0695, 0.7006], ["O", 0.1842, 0.3432, 0.5851], ["N", 0.1626, 0.4192, 0.7233], ["Zn", 0.2774, 0.1189, 0.8929], ["N", 0.5554, 0.8075, 0.8213], ["O", 0.4584, 0.6167, 0.7168], ["Zn", 0.0265, 0.0914, 0.7914], ["O", 0.9909, 0.316, 0.6348]]}, "structure_after_r2scan": {"lattice_angstrom": [[9.567, 5.524, 0.0], [-9.567, 5.524, 0.0], [0.0, 0.0, 51.292]], "sites_fractional": [["Ga", 0.003, 0.4987, 0.5456], ["Ga", 0.1694, 0.8354, 0.5455], ["Ga", 0.0009, 0.0042, 0.5488], ["Ga", 0.1704, 0.3337, 0.5478], ["Ga", 0.3348, 0.6715, 0.5466], ["Ga", 0.3359, 0.1662, 0.5505], ["Ga", 0.4986, 0.4971, 0.5452], ["Ga", 0.6628, 0.8306, 0.5462], ["Ga", 0.5026, 0.9997, 0.5465], ["Ga", 0.6703, 0.3375, 0.5484], ["Ga", 0.8353, 0.6662, 0.545], ["Ga", 0.8327, 0.1654, 0.5466], ["N", 0.1677, 0.6676, 0.534], ["N", 0.3365, 0.0023, 0.5349], ["N", 0.1702, 0.1679, 0.5356], ["N", 0.3329, 0.5025, 0.5348], ["N", 0.4991, 0.8339, 0.5334], ["N", 0.4999, 0.3309, 0.5348], ["N", 0.6672, 0.6645, 0.5339], ["N", 0.8329, 0.9988, 0.5346], ["N", 0.6677, 0.1684, 0.5347], ["N", 0.8375, 0.5011, 0.5339], ["N", 0.0015, 0.8366, 0.5346], ["N", 0.0027, 0.3311, 0.5347], ["Ga", 0.167, 0.6669, 0.4961], ["Ga", 0.3344, 0.0015, 0.4967], ["Ga", 0.1677, 0.1667, 0.4973], ["Ga", 0.3327, 0.5001, 0.4964], ["Ga", 0.4998, 0.8337, 0.4959], ["Ga", 0.4996, 0.3318, 0.4969], ["Ga", 0.6667, 0.6665, 0.496], ["Ga", 0.8338, 1.0, 0.4966], ["Ga", 0.6668, 0.1671, 0.4967], ["Ga", 0.8333, 0.4995, 0.4961], ["Ga", 0.0002, 0.8345, 0.4964], ["Ga", 0.0006, 0.3325, 0.4964], ["N", 0.0, 0.5, 0.4839], ["N", 0.1667, 0.8333, 0.4839], ["N", 0.0, 0.0, 0.4839], ["N", 0.1667, 0.3333, 0.4839], ["N", 0.3333, 0.6667, 0.4839], ["N", 0.3333, 0.1667, 0.4839], ["N", 0.5, 0.5, 0.4839], ["N", 0.6667, 0.8333, 0.4839], ["N", 0.5, 0.0, 0.4839], ["N", 0.6667, 0.3333, 0.4839], ["N", 0.8333, 0.6667, 0.4839], ["N", 0.8333, 0.1667, 0.4839], ["Ga", 0.0, 0.5, 0.4457], ["Ga", 0.1667, 0.8333, 0.4457], ["Ga", 0.0, 0.0, 0.4457], ["Ga", 0.1667, 0.3333, 0.4457], ["Ga", 0.3333, 0.6667, 0.4457], ["Ga", 0.3333, 0.1667, 0.4457], ["Ga", 0.5, 0.5, 0.4457], ["Ga", 0.6667, 0.8333, 0.4457], ["Ga", 0.5, 0.0, 0.4457], ["Ga", 0.6667, 0.3333, 0.4457], ["Ga", 0.8333, 0.6667, 0.4457], ["Ga", 0.8333, 0.1667, 0.4457], ["N", 0.1667, 0.6667, 0.4333], ["N", 0.3333, 1.0, 0.4333], ["N", 0.1667, 0.1667, 0.4333], ["N", 0.3333, 0.5, 0.4333], ["N", 0.5, 0.8333, 0.4333], ["N", 0.5, 0.3333, 0.4333], ["N", 0.6667, 0.6667, 0.4333], ["N", 0.8333, 1.0, 0.4333], ["N", 0.6667, 0.1667, 0.4333], ["N", 0.8333, 0.5, 0.4333], ["N", 0.0, 0.8333, 0.4333], ["N", 1.0, 0.3333, 0.4333], ["Ga", 0.1667, 0.6667, 0.3951], ["Ga", 0.3333, 1.0, 0.3951], ["Ga", 0.1667, 0.1667, 0.3951], ["Ga", 0.3333, 0.5, 0.3951], ["Ga", 0.5, 0.8333, 0.3951], ["Ga", 0.5, 0.3333, 0.3951], ["Ga", 0.6667, 0.6667, 0.3951], ["Ga", 0.8333, 1.0, 0.3951], ["Ga", 0.6667, 0.1667, 0.3951], ["Ga", 0.8333, 0.5, 0.3951], ["Ga", 0.0, 0.8333, 0.3951], ["Ga", 1.0, 0.3333, 0.3951], ["N", 0.0, 0.5, 0.3826], ["N", 0.1667, 0.8333, 0.3826], ["N", 0.0, 0.0, 0.3826], ["N", 0.1667, 0.3333, 0.3826], ["N", 0.3333, 0.6667, 0.3826], ["N", 0.3333, 0.1667, 0.3826], ["N", 0.5, 0.5, 0.3826], ["N", 0.6667, 0.8333, 0.3826], ["N", 0.5, 0.0, 0.3826], ["N", 0.6667, 0.3333, 0.3826], ["N", 0.8333, 0.6667, 0.3826], ["N", 0.8333, 0.1667, 0.3826], ["Ga", 0.0, 0.5, 0.3445], ["Ga", 0.1667, 0.8333, 0.3445], ["Ga", 0.0, 0.0, 0.3445], ["Ga", 0.1667, 0.3333, 0.3445], ["Ga", 0.3333, 0.6667, 0.3445], ["Ga", 0.3333, 0.1667, 0.3445], ["Ga", 0.5, 0.5, 0.3445], ["Ga", 0.6667, 0.8333, 0.3445], ["Ga", 0.5, 0.0, 0.3445], ["Ga", 0.6667, 0.3333, 0.3445], ["Ga", 0.8333, 0.6667, 0.3445], ["Ga", 0.8333, 0.1667, 0.3445], ["N", 0.1667, 0.6667, 0.332], ["N", 0.3333, 1.0, 0.332], ["N", 0.1667, 0.1667, 0.332], ["N", 0.3333, 0.5, 0.332], ["N", 0.5, 0.8333, 0.332], ["N", 0.5, 0.3333, 0.332], ["N", 0.6667, 0.6667, 0.332], ["N", 0.8333, 1.0, 0.332], ["N", 0.6667, 0.1667, 0.332], ["N", 0.8333, 0.5, 0.332], ["N", 0.0, 0.8333, 0.332], ["N", 1.0, 0.3333, 0.332], ["H", 0.3333, 1.0, 0.3121], ["H", 0.1667, 0.1667, 0.3121], ["H", 0.3333, 0.5, 0.3121], ["H", 0.5, 0.8333, 0.3121], ["H", 0.6667, 0.6667, 0.3121], ["H", 0.6667, 0.1667, 0.3121], ["H", 0.8333, 0.5, 0.3121], ["H", 0.0, 0.8333, 0.3121], ["H", 1.0, 0.3333, 0.3121], ["Ga", 0.003, 0.4985, 0.9976], ["Ga", 0.1655, 0.8362, 0.0012], ["Ga", 0.9952, 0.9986, 0.0017], ["Ga", 0.1642, 0.3283, 0.0004], ["Ga", 0.3328, 0.6645, 0.0019], ["Ga", 0.3327, 0.1652, 0.0013], ["Ga", 0.5, 0.4987, 0.9964], ["Ga", 0.6631, 0.835, 0.9994], ["Ga", 0.4972, 0.0007, 0.0001], ["Ga", 0.6652, 0.3354, 0.9986], ["Ga", 0.8344, 0.6678, 0.0001], ["Ga", 0.8321, 0.1665, 0.0012], ["N", 0.165, 0.6669, 0.0123], ["N", 0.3318, 0.9995, 0.0136], ["N", 0.1646, 0.1638, 0.0131], ["N", 0.3332, 0.496, 0.0121], ["N", 0.4987, 0.8338, 0.0129], ["N", 0.4993, 0.3352, 0.0121], ["N", 0.665, 0.667, 0.0111], ["N", 0.8287, 0.9984, 0.0131], ["N", 0.6655, 0.1684, 0.0127], ["N", 0.8358, 0.5007, 0.0117], ["N", 0.9982, 0.8333, 0.0131], ["N", 0.0006, 0.3335, 0.0124], ["Ga", 0.1657, 0.6661, 0.0504], ["Ga", 0.3335, 0.0, 0.0511], ["Ga", 0.1667, 0.1666, 0.0509], ["Ga", 0.3341, 0.4989, 0.0502], ["Ga", 0.5004, 0.834, 0.0507], ["Ga", 0.5007, 0.3346, 0.0501], ["Ga", 0.6659, 0.6663, 0.0497], ["Ga", 0.8321, 0.9995, 0.0509], ["Ga", 0.6663, 0.1674, 0.0504], ["Ga", 0.8339, 0.4997, 0.0499], ["Ga", 0.9995, 0.833, 0.0509], ["Ga", 0.0003, 0.3341, 0.0504], ["N", 0.0, 0.5, 0.0631], ["N", 0.1667, 0.8333, 0.0631], ["N", 0.0, 0.0, 0.0631], ["N", 0.1667, 0.3333, 0.0631], ["N", 0.3333, 0.6667, 0.0631], ["N", 0.3333, 0.1667, 0.0631], ["N", 0.5, 0.5, 0.0631], ["N", 0.6667, 0.8333, 0.0631], ["N", 0.5, 0.0, 0.0631], ["N", 0.6667, 0.3333, 0.0631], ["N", 0.8333, 0.6667, 0.0631], ["N", 0.8333, 0.1667, 0.0631], ["Ga", 0.0, 0.5, 0.1013], ["Ga", 0.1667, 0.8333, 0.1013], ["Ga", 0.0, 0.0, 0.1013], ["Ga", 0.1667, 0.3333, 0.1013], ["Ga", 0.3333, 0.6667, 0.1013], ["Ga", 0.3333, 0.1667, 0.1013], ["Ga", 0.5, 0.5, 0.1013], ["Ga", 0.6667, 0.8333, 0.1013], ["Ga", 0.5, 0.0, 0.1013], ["Ga", 0.6667, 0.3333, 0.1013], ["Ga", 0.8333, 0.6667, 0.1013], ["Ga", 0.8333, 0.1667, 0.1013], ["N", 0.1667, 0.6667, 0.1138], ["N", 0.3333, 1.0, 0.1138], ["N", 0.1667, 0.1667, 0.1138], ["N", 0.3333, 0.5, 0.1138], ["N", 0.5, 0.8333, 0.1138], ["N", 0.5, 0.3333, 0.1138], ["N", 0.6667, 0.6667, 0.1138], ["N", 0.8333, 1.0, 0.1138], ["N", 0.6667, 0.1667, 0.1138], ["N", 0.8333, 0.5, 0.1138], ["N", 0.0, 0.8333, 0.1138], ["N", 1.0, 0.3333, 0.1138], ["Ga", 0.1667, 0.6667, 0.1519], ["Ga", 0.3333, 1.0, 0.1519], ["Ga", 0.1667, 0.1667, 0.1519], ["Ga", 0.3333, 0.5, 0.1519], ["Ga", 0.5, 0.8333, 0.1519], ["Ga", 0.5, 0.3333, 0.1519], ["Ga", 0.6667, 0.6667, 0.1519], ["Ga", 0.8333, 1.0, 0.1519], ["Ga", 0.6667, 0.1667, 0.1519], ["Ga", 0.8333, 0.5, 0.1519], ["Ga", 0.0, 0.8333, 0.1519], ["Ga", 1.0, 0.3333, 0.1519], ["N", 0.0, 0.5, 0.1644], ["N", 0.1667, 0.8333, 0.1644], ["N", 0.0, 0.0, 0.1644], ["N", 0.1667, 0.3333, 0.1644], ["N", 0.3333, 0.6667, 0.1644], ["N", 0.3333, 0.1667, 0.1644], ["N", 0.5, 0.5, 0.1644], ["N", 0.6667, 0.8333, 0.1644], ["N", 0.5, 0.0, 0.1644], ["N", 0.6667, 0.3333, 0.1644], ["N", 0.8333, 0.6667, 0.1644], ["N", 0.8333, 0.1667, 0.1644], ["Ga", 0.0, 0.5, 0.2025], ["Ga", 0.1667, 0.8333, 0.2025], ["Ga", 0.0, 0.0, 0.2025], ["Ga", 0.1667, 0.3333, 0.2025], ["Ga", 0.3333, 0.6667, 0.2025], ["Ga", 0.3333, 0.1667, 0.2025], ["Ga", 0.5, 0.5, 0.2025], ["Ga", 0.6667, 0.8333, 0.2025], ["Ga", 0.5, 0.0, 0.2025], ["Ga", 0.6667, 0.3333, 0.2025], ["Ga", 0.8333, 0.6667, 0.2025], ["Ga", 0.8333, 0.1667, 0.2025], ["N", 0.1667, 0.6667, 0.215], ["N", 0.3333, 1.0, 0.215], ["N", 0.1667, 0.1667, 0.215], ["N", 0.3333, 0.5, 0.215], ["N", 0.5, 0.8333, 0.215], ["N", 0.5, 0.3333, 0.215], ["N", 0.6667, 0.6667, 0.215], ["N", 0.8333, 1.0, 0.215], ["N", 0.6667, 0.1667, 0.215], ["N", 0.8333, 0.5, 0.215], ["N", 0.0, 0.8333, 0.215], ["N", 1.0, 0.3333, 0.215], ["H", 0.3333, 1.0, 0.2349], ["H", 0.1667, 0.1667, 0.2349], ["H", 0.3333, 0.5, 0.2349], ["H", 0.5, 0.8333, 0.2349], ["H", 0.6667, 0.6667, 0.2349], ["H", 0.6667, 0.1667, 0.2349], ["H", 0.8333, 0.5, 0.2349], ["H", 0.0, 0.8333, 0.2349], ["H", 1.0, 0.3333, 0.2349], ["Zn", 0.4884, 0.2276, 0.6948], ["O", 0.2526, 0.2513, 0.8696], ["Zn", 0.9118, 0.1726, 0.8818], ["Zn", 0.4773, 0.8339, 0.9495], ["O", 0.2041, 0.4577, 0.9186], ["O", 0.9252, 0.4665, 0.6839], ["N", 0.1158, 0.866, 0.6797], ["O", 0.6389, 0.1964, 0.7033], ["Zn", 0.7993, 0.1432, 0.6448], ["O", 0.1678, 0.1683, 0.6426], ["O", 0.9296, 0.8071, 0.7273], ["O", 0.1012, 0.6718, 0.7364], ["N", 0.2441, 0.6845, 0.682], ["Zn", 0.5099, 0.3408, 0.5987], ["Zn", 0.4159, 0.9904, 0.754], ["O", 0.1679, 0.8345, 0.5821], ["Hf", 0.6055, 0.6615, 0.8022], ["Zn", 0.7277, 0.9034, 0.8384], ["O", 0.8451, 0.0868, 0.8001], ["Hf", 0.2407, 0.6371, 0.9007], ["N", 0.0019, 0.6322, 0.6274], ["O", 0.7835, 0.3456, 0.8031], ["Zn", 0.3422, 0.5172, 0.5979], ["Zn", 0.9516, 0.4621, 0.6477], ["Zn", 0.5862, 0.4264, 0.7465], ["Zn", 0.1587, 0.8089, 0.7697], ["Zn", 0.3344, 0.3317, 0.8374], ["O", 0.8142, 0.189, 0.7428], ["Zn", 0.0491, 0.0209, 0.8511], ["O", 0.5201, 0.413, 0.699], ["N", 0.6577, 0.7814, 0.7694], ["Zn", 0.4418, 0.8502, 0.7993], ["N", 0.8722, 0.9969, 0.8632], ["N", 0.5004, 0.4996, 0.9581], ["Zn", 0.9706, 0.5327, 0.8002], ["Zn", 0.8406, 0.8965, 0.8932], ["Zn", 0.9523, 0.8143, 0.8084], ["Zn", 0.8197, 0.9805, 0.5962], ["N", 0.6413, 0.8156, 0.5825], ["O", 0.7726, 0.7384, 0.8233], ["Zn", 0.3243, 0.488, 0.9507], ["N", 0.5834, 0.9117, 0.6769], ["Zn", 0.6692, 0.1805, 0.5981], ["O", 0.8298, 0.1636, 0.9649], ["O", 0.1628, 0.8458, 0.9646], ["O", 0.3153, 0.919, 0.7919], ["O", 0.4254, 0.6472, 0.6282], ["N", 0.6819, 0.351, 0.585], ["N", 0.0906, 0.0063, 0.8146], ["Zn", 0.1575, 0.6718, 0.5993], ["O", 0.2701, 0.4132, 0.6721], ["Zn", 0.2489, 0.3862, 0.8896], ["O", 0.571, 0.011, 0.7735], ["O", 0.8108, 0.8161, 0.924], ["N", 0.7712, 0.7214, 0.6651], ["Zn", 0.4482, 0.7663, 0.699], ["O", 0.602, 0.4875, 0.7869], ["O", 0.3402, 0.5825, 0.874], ["O", 0.8332, 0.1646, 0.5832], ["O", 0.4932, 0.4979, 0.5818], ["Zn", 0.3491, 0.3308, 0.647], ["Zn", 0.1692, 0.546, 0.7508], ["Zn", 0.3856, 0.3744, 0.7858], ["O", 0.9733, 0.6938, 0.7837], ["Zn", 0.2781, 0.0447, 0.8112], ["Zn", 0.615, 0.5318, 0.6684], ["Zn", 0.0252, 0.4935, 0.8573], ["N", 0.5372, 0.4182, 0.637], ["N", 0.0686, 0.6208, 0.8846], ["Zn", 0.1546, 0.1442, 0.9495], ["Zn", 0.1007, 0.5045, 0.6985], ["N", 0.0138, 0.4991, 0.9594], ["Zn", 0.1787, 0.7731, 0.6531], ["O", 0.9969, 0.0833, 0.7551], ["Hf", 0.7411, 0.011, 0.7654], ["O", 0.325, 0.1549, 0.9653], ["Zn", 0.4087, 0.6494, 0.8418], ["Zn", 0.6902, 0.8384, 0.6602], ["N", 0.341, 0.1646, 0.588], ["O", 0.3979, 0.1062, 0.6669], ["O", 0.3901, 0.3594, 0.7489], ["Zn", 0.6681, 0.6731, 0.9483], ["Zn", 0.6623, 0.1685, 0.955], ["Zn", 0.4916, 0.998, 0.6563], ["O", 0.8876, 0.1429, 0.6792], ["Zn", 0.8622, 0.2392, 0.8204], ["Zn", 0.852, 0.5045, 0.5981], ["O", 0.3307, 0.6821, 0.5835], ["Zn", 0.8315, 0.0061, 0.9458], ["O", 0.7268, 0.9371, 0.7269], ["Zn", 0.0736, 0.2508, 0.663], ["Zn", 0.9062, 0.6379, 0.7456], ["Zn", 0.6113, 0.3374, 0.8054], ["O", 0.1152, 0.5736, 0.8246], ["Zn", 0.6642, 0.6618, 0.5922], ["N", 0.4885, 0.0041, 0.9633], ["O", 0.3256, 0.6702, 0.774], ["Hf", 0.3241, 0.3934, 0.7124], ["Zn", 0.1213, 0.7991, 0.8764], ["Zn", 0.0046, 0.8413, 0.593], ["Zn", 0.3409, 0.9999, 0.6003], ["Zn", 0.7696, 0.7964, 0.7401], ["Zn", 0.4753, 0.693, 0.7513], ["Hf", 0.331, 0.9963, 0.9401], ["N", 0.6402, 0.1547, 0.6355], ["Zn", 0.9877, 0.8458, 0.9453], ["O", 0.4125, 0.8947, 0.7218], ["N", 0.9977, 0.0058, 0.5865], ["O", 0.5073, 0.9891, 0.5833], ["Zn", 0.8888, 0.6922, 0.6431], ["Zn", 0.7855, 0.3877, 0.7089], ["Zn", 0.8248, 0.3438, 0.7638], ["O", 0.1592, 0.3114, 0.9638], ["Zn", 0.0168, 0.2568, 0.7417], ["Zn", 0.1714, 0.68, 0.9515], ["Zn", 0.1156, 0.0424, 0.7324], ["O", 0.9824, 0.9972, 0.9658], ["Zn", 0.1706, 0.1539, 0.602], ["O", 0.0146, 0.4955, 0.5819], ["O", 0.7086, 0.9448, 0.6283], ["O", 0.4166, 0.2414, 0.8135], ["Zn", 0.2016, 0.0625, 0.6712], ["N", 0.7635, 0.4482, 0.7422], ["O", 0.2137, 0.178, 0.7046], ["N", 0.6663, 0.3391, 0.9611], ["O", 0.0312, 0.4184, 0.7773], ["O", 0.6543, 0.841, 0.9623], ["N", 0.3185, 0.8104, 0.9222], ["O", 0.3316, 0.6582, 0.9658], ["O", 0.1849, 0.9736, 0.8652], ["O", 0.23, 0.9604, 0.7413], ["O", 0.8363, 0.6671, 0.5826], ["Zn", 0.9245, 0.7972, 0.6897], ["N", 0.3695, 0.4853, 0.8144], ["Hf", 0.5113, 0.8383, 0.6082], ["O", 0.9269, 0.2965, 0.8543], ["O", 0.4266, 0.1691, 0.9167], ["Zn", 0.5781, 0.2757, 0.6429], ["Hf", 0.2152, 0.8172, 0.7094], ["Zn", 0.8417, 0.4965, 0.9536], ["O", 0.8421, 0.673, 0.9633], ["Zn", 0.4966, 0.3249, 0.947], ["O", 0.9309, 0.1658, 0.9179], ["O", 0.343, 0.8693, 0.6276], ["Zn", 0.9996, 0.3242, 0.9447], ["Zn", 0.0029, 0.3239, 0.5976], ["O", 0.1449, 0.0003, 0.9235], ["Zn", 0.3197, 0.6012, 0.659], ["Zn", 0.2166, 0.5156, 0.8022], ["Hf", 0.7182, 0.0678, 0.7015], ["O", 0.1805, 0.3429, 0.5853], ["N", 0.1537, 0.414, 0.7241], ["Zn", 0.2734, 0.1115, 0.8929], ["N", 0.5467, 0.7994, 0.8223], ["O", 0.4488, 0.6144, 0.7175], ["Zn", 0.0184, 0.0829, 0.7918], ["O", 0.9879, 0.3184, 0.6355]]}, "definitions": "The barrier for holes is the channel's valence edge less the insulator's, and that for electrons is the insulator's conduction edge less the channel's. By our own rule, the glass's valence edge passes over one filled level for every 20 anions, which in oxides usually puts it 0.2 to 0.7 eV under the highest, and with nitrogen can put it further. Its conduction edge passes over up to as many empty levels that are spread over fewer than ten atoms.", "run_times": ["r²SCAN and HSE06 on the channel's crystal (4 atoms): 11 s on 16 vCPUs (Intel Xeon).", "melt, quench and vibrations of the glass with PET-MAD, 6 runs (137 atoms): 4,224 to 4,928 s each on 4 vCPUs (AMD EPYC).", "r²SCAN relaxation of the glass in the DFT code, 6 runs (137 atoms): 368 to 1,154 s each on 16 vCPUs (AMD EPYC, Intel Xeon).", "levels of the glass in the DFT code, once with HSE06 and twice with dielectric-dependent PBE0, 6 runs (137 atoms): 830 to 1,463 s each on 16 vCPUs (AMD EPYC, Intel Xeon).", "melt and quench of the insulator on the channel with PET-MAD, 10 runs (325 atoms): 1,208 to 3,700 s each on 16 vCPUs (AMD EPYC).", "r²SCAN relaxation of the stack in the DFT code, 10 runs (415 atoms): 531 to 834 s each on 16 vCPUs (AMD EPYC)."]}